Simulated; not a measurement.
{"formula": "AlF3", "space_group": "R-3c", "property": "a dopant's or impurity's charge states, levels and formation energy", "of": {"defect": "Gd on Al's site"}, "series": ["Guests on Al's site in AlF3 (R-3c)", "Gd on Al's site in different crystals"], "results": {"r²SCAN": {"method": {"name": "r²SCAN supercell at one k-point, searched from several starting structures in PBEsol, corrected for its size, and set against HSE06's band edges, with the energies of the states that are stable or nearly so from a larger supercell of 152 atoms, with the 4f electrons of Gd held in the core, as many as Gd³⁺ has", "program": "VASP 6.6.1 for the supercells and the alignment of the band edges, and our DFT code for the host's permittivities, gap in HSE06 and competing phases, with our own scripts for the search, the relaxations and the size correction", "known_error": "As it's run here, against 16 measured levels of s and p elements on a site (12 in Si or Ge), this method was 0.09 eV off on average, or 7% of the gap (34% at worst), where guessing mid-gap is 31% off. That passed our mark. It gave no value for 2 more. The tests of the method as it's run here weren't blind: the calculation, and our rules for which values count, were refined after results on those cases had been seen, though nothing was fitted to them. Any level at which the 4f shell of Gd gains or loses an electron is missing, and so is any charge that needs one. Localised holes have come out as much as 0.8 eV too deep, which for Zn in Ga₂O₃ was 108% of the measured depth. Formation energies were checked only for 8 interstitial 3d metals in Si, and were 0.43 eV (16%) from measured ones on average, and mostly too low.", "formation_energies": "They are VASP's, all raised by 0.25 eV, which is our DFT code's difference from it on single points at a charge of 0, each with its own elements. That is because VASP's PAW files here are lighter."}, "values": {"host_band_gap_in_HSE06_eV": 10.52, "stable_charges": [1, 0], "transition_levels": [{"charges": "+1/0", "rests_on": "the carrier's orbital in the distorted cell without it, which avoids self-interaction", "above_valence_band_eV": 1.97, "below_conduction_band_eV": 8.55, "kind": "hole localised at the defect"}], "formation_energy_with_fermi_level_at_valence_band_top_eV": {"+1": 0.12, "0": 2.09}, "formation_energy_with_fermi_level_in_mid_gap_eV": 2.09, "growth_for_these_energies": {"favours_the_defect": "most", "chemical_potentials_from_elements_at_0_K_eV": {"Gd": -2.35, "Al": 0.0}, "in_equilibrium_with": ["solid GdF₃ (structure by analogy)"]}, "unpaired_electrons_outside_4f_shells": {"+1": 1, "0": 0}, "capture_of_a_carrier": {"charge_before": 1, "captures": "electron", "zero_phonon_line_eV": 8.55, "relaxation_energy_eV": 2.58, "mean_phonon_energy_meV": 62, "huang_rhys_factor": 41.3, "classical_barrier_to_nonradiative_capture_eV": 3.46, "emission_peak_if_radiative_eV": 5.97, "emission_width_at_300_K_eV": 1.03}}, "bader_charges": {"method": "Bader's partition of r²SCAN's density in our DFT code, on VASP's structures and spins, in units of e. They are usually much smaller than formal charges.", "by_the_cell's_charge": {"0": {"guest": 2.42, "atom_that_it_replaces": 2.66, "nearest_neighbours": [{"element": "F", "count": 6, "mean_charge": -0.84, "in_the_perfect_crystal": -0.89}]}}}, "second_code": {"method": "Our DFT code repeated the stable states in r²SCAN as single points on VASP's structures and spins, with its own PAW files and its own energies of the elements. It then searched each for a lower electronic state, with the spin free and the atoms held. The structures, the band edges, any change in a larger supercell and any hydrogen-like estimate are taken from the first calculation, so those aren't checked. For a localised carrier only the closed shell at its structure was repeated, since its energy is taken from that.", "levels_above_valence_band": {"(+1/0)": {"VASP_eV": 1.97, "dft_eV": 2.01, "difference_as_percent_of_the_gap": 0.4}}, "formation_energy_from_the_elements_in_mid_gap": {"VASP_eV": -0.51, "dft_eV": -0.26, "difference_as_percent": 48.9}, "search_by_charge": {"0": "It found no state more than 0.05 eV lower."}}}, "HSE06": {"method": {"name": "HSE06 supercell at one k-point, with the atoms relaxed from where r²SCAN left them after a search in PBEsol, and also from where the other hybrid did, and corrected for its size, with r²SCAN's changes of energy in a larger supercell of 152 atoms, with the 4f electrons of Gd held in the core, as many as Gd³⁺ has", "program": "Our DFT code, after the semilocal runs in VASP 6.6.1, with our own scripts for the search, the relaxations and the size correction", "known_error": "As it's run here, against 18 measured levels of s and p elements on a site (13 in Si or Ge), this method was 0.08 eV off on average, or 9% of the gap (36% at worst), and mostly too high, where guessing mid-gap is 32% off. That passed our mark. The tests of the method as it's run here weren't blind: the calculation, and our rules for which values count, were refined after results on those cases had been seen, though nothing was fitted to them. Any level at which the 4f shell of Gd gains or loses an electron is missing, and so is any charge that needs one. It usually binds a localised hole less deeply than the study in r²SCAN does."}, "values": {"host_band_gap_eV": 10.54, "stable_charges": [1, 0], "transition_levels": [{"charges": "+1/0", "above_valence_band_eV": 0.26, "below_conduction_band_eV": 10.29}], "capture_of_a_carrier": {"charge_before": 1, "captures": "electron", "zero_phonon_line_eV": 10.29, "relaxation_energy_eV": 2.77, "mean_phonon_energy_meV": 66, "huang_rhys_factor": 41.9, "classical_barrier_to_nonradiative_capture_eV": 5.11, "emission_peak_if_radiative_eV": 7.52, "emission_width_at_300_K_eV": 1.09}}}, "DD-RSH-CAM": {"method": {"name": "DD-RSH-CAM supercell at one k-point, with the atoms relaxed from where r²SCAN left them after a search in PBEsol, and also from where the other hybrid did, and corrected for its size, with r²SCAN's changes of energy in a larger supercell of 152 atoms, with the 4f electrons of Gd held in the core, as many as Gd³⁺ has", "program": "Our DFT code, after the semilocal runs in VASP 6.6.1, with our own scripts for the search, the relaxations and the size correction", "known_error": "As it's run here, against 16 measured levels of s and p elements on a site (13 in Si or Ge), this method was 0.10 eV off on average, or 10% of the gap (42% at worst), and mostly too high, where guessing mid-gap is 31% off. That passed our mark. It gave no value for 2 more. The tests of the method as it's run here weren't blind: the calculation, and our rules for which values count, were refined after results on those cases had been seen, though nothing was fitted to them. Any level at which the 4f shell of Gd gains or loses an electron is missing, and so is any charge that needs one. Localised holes have come out over 1 eV too deep, which for Li in MgO is over 150% of the measured depth."}, "values": {"host_band_gap_eV": 15.53, "stable_charges": [2, 1, 0], "transition_levels": [{"charges": "+2/+1", "above_valence_band_eV": 1.98, "below_conduction_band_eV": 13.55}, {"charges": "+1/0", "above_valence_band_eV": 3.46, "below_conduction_band_eV": 12.07}], "capture_of_a_carrier": {"charge_before": 1, "captures": "electron", "zero_phonon_line_eV": 12.07, "relaxation_energy_eV": 2.9, "mean_phonon_energy_meV": 57, "huang_rhys_factor": 50.6, "classical_barrier_to_nonradiative_capture_eV": 7.26, "emission_peak_if_radiative_eV": 9.17, "emission_width_at_300_K_eV": 1.07}}}}, "formation_energy_from_the_elements_in_mid_gap": {"about": "The guest comes from its element at 0 K, and any atom that it replaces returns to its own, so no compound limits their chemical potentials. The Fermi level is in the middle of HSE06's gap, and each method has its own lowest charge there. The elements have r²SCAN's structures and magnetic orders in each method, but for weak moments and moves worth under 0.05 eV, and any change that r²SCAN found in a larger supercell is added in each. Unless it's noted otherwise, the r²SCAN and rev-vdW-DF2 values are VASP's, shifted by our DFT code's difference from it on single points in r²SCAN. The HSE06 value comes from the same code and supercells as its levels, with no dispersion forces. The rev-vdW-DF2 value comes from single points in VASP on r²SCAN's structures and spins, at each charge within 0.5 eV of the lowest in r²SCAN. HSE06's and rev-vdW-DF2's formation energies haven't been checked against measurements. The shift of VASP's values is 0.25 eV upwards. The 4f electrons of Gd are held in the core, in the metal too, which may move all these values alike by some tenths of an eV.", "r²SCAN": {"program": "VASP, shifted towards our DFT code", "charge": 0, "energy_eV": -0.26}, "HSE06": {"program": "our DFT code", "charge": 0, "energy_eV": -0.23, "by_charge_with_fermi_level_at_valence_band_top_eV": {"+1": -0.49, "0": -0.23}}, "rev-vdW-DF2": {"program": "VASP, shifted towards our DFT code", "charge": 0, "energy_eV": -0.32}, "agreement": {"on_the_sign": "they agree", "spread_eV": 0.09, "spread_as_percent_of_the_mean_size": 33}}, "explaining_quantities": {"about": "These are for the first supercell, and the charges that came out stable, except those whose energy is only an estimate. Each functional relaxes from the last one's structure, and stops once it's predicted to gain under 8 meV more (16 in r²SCAN, after its first step), so distances may be a few hundredths of an Å off its own minimum, or still the last one's. One k-point can split bonds that should be equal, by as much as 6% for a soft centre in a narrow gap, and so a splitting of that size doesn't show a real distortion. A guest's move off its site may be false too. Orbitals are Kohn–Sham ones at the supercell's one k-point, which misses the band edges, and count from that functional's own valence-band top with no correction for the cell's charge, so they aren't transition levels. The nearest atoms needn't all be bonded.", "host_band_edges_on_r²SCAN's_structure_with_the_mean_potentials_aligned": {"HSE06": {"valence_band_top_eV": -1.18, "conduction_band_bottom_eV": 9.34}}, "host_static_permittivity_in_r²SCAN_principal_values": [4.7, 4.7, 5.0], "HSE06": {"moments_and_shares": "Hirshfeld's and Voronoi's, in our DFT code", "nearest_atoms_of_the_replaced_atom_Å": {"F": [1.8, 1.8, 1.8, 1.8, 1.8, 1.8]}, "by_charge": {"+1": {"nearest_atoms_Å": {"F": [2.12, 2.14, 2.14, 2.14, 2.14, 2.33]}, "guest_off_its_site_Å": 0.12, "largest_move_of_a_host_atom_Å": 0.73, "the_cell's_moment_μB": 1, "moment_on_the_guest_μB": 0.01, "highest_filled_orbital": {"eV": 0.24, "percent_on_the_guest": 0}, "lowest_empty_orbital": {"eV": 2.24, "percent_on_the_guest": 1}}, "0": {"nearest_atoms_Å": {"F": [2.14, 2.14, 2.14, 2.14, 2.14, 2.14]}, "guest_off_its_site_Å": 0.0, "largest_move_of_a_host_atom_Å": 0.41, "the_cell's_moment_μB": 0, "highest_filled_orbital": {"eV": 0.14, "percent_on_the_guest": 0}, "lowest_empty_orbital": {"eV": 11.27, "percent_on_the_guest": 2}}}}, "DD-RSH-CAM": {"moments_and_shares": "Hirshfeld's and Voronoi's, in our DFT code", "nearest_atoms_of_the_replaced_atom_Å": {"F": [1.77, 1.77, 1.77, 1.77, 1.77, 1.77]}, "by_charge": {"+2": {"nearest_atoms_Å": {"F": [2.03, 2.07, 2.1, 2.23, 2.44, 2.49]}, "guest_off_its_site_Å": 1.01, "largest_move_of_a_host_atom_Å": 1.01, "the_cell's_moment_μB": 0, "highest_filled_orbital": {"eV": 0.21, "percent_on_the_guest": 0}, "lowest_empty_orbital": {"eV": 11.97, "percent_on_the_guest": 0}}, "+1": {"nearest_atoms_Å": {"F": [2.12, 2.14, 2.14, 2.14, 2.17, 2.24]}, "guest_off_its_site_Å": 0.16, "largest_move_of_a_host_atom_Å": 0.72, "the_cell's_moment_μB": 1, "moment_on_the_guest_μB": 0.0, "highest_filled_orbital": {"eV": 0.23, "percent_on_the_guest": 0}, "lowest_empty_orbital": {"eV": 8.52, "percent_on_the_guest": 0}}, "0": {"nearest_atoms_Å": {"F": [2.13, 2.13, 2.13, 2.13, 2.13, 2.13]}, "guest_off_its_site_Å": 0.0, "largest_move_of_a_host_atom_Å": 0.46, "the_cell's_moment_μB": 0, "highest_filled_orbital": {"eV": 0.12, "percent_on_the_guest": 0}, "lowest_empty_orbital": {"eV": 16.23, "percent_on_the_guest": 2}}}}}, "structure": {"host": {"relaxed_in": "r²SCAN", "relaxed_by": "our DFT code", "cell": {"a": 4.884, "c": 12.484}, "sites": [["Al", "6b", 0, 0, 0], ["F", "18e", 0.4135, 0, 0.25]], "starting_structure": "a measured one from the Crystallography Open Database"}, "defect_in_r²SCAN": {"supercell_vectors_Å": [[-4.884, -8.459, 0.0], [-9.768, 0.0, 0.0], [-4.884, -2.82, -8.323]], "the_16_nearest_atoms_from_the_guest_by_charge_Å": {"+1": [["F", 1.7, 0.14, -1.26], ["F", -1.09, 1.27, -1.32], ["F", -1.79, -0.24, 1.13], ["F", 1.0, -1.51, 1.12], ["F", -0.7, -1.61, -1.23], ["F", 0.78, 1.61, 1.41], ["F", -1.5, 2.95, 0.81], ["F", 1.95, 2.69, -1.02], ["F", 3.34, -0.47, 0.9], ["Al", -0.23, 2.97, 1.98], ["F", 1.38, -3.13, -1.04], ["Al", 2.48, -1.59, 2.06], ["Al", 2.48, 1.38, -2.21], ["F", 1.99, -0.08, 3.01], ["F", -3.45, 0.29, -1.09], ["F", -1.08, 1.75, 2.99]], "0": [["F", 1.76, 0.18, -1.2], ["F", -1.75, -0.18, 1.2], ["F", -0.72, -1.61, -1.2], ["F", 0.72, 1.61, 1.21], ["F", -1.03, 1.43, -1.21], ["F", 1.04, -1.43, 1.21], ["F", 2.0, 2.76, -0.99], ["F", -2.0, -2.76, 0.99], ["F", -1.38, 3.12, 0.99], ["F", 1.38, -3.12, -0.99], ["F", -3.39, 0.36, -0.99], ["F", 3.4, -0.36, 1.0], ["Al", -2.53, -1.44, 2.14], ["Al", 2.53, 1.44, -2.14], ["Al", -2.51, 1.47, -2.14], ["Al", -0.02, -2.91, -2.14]]}}}, "notes": {"on all the methods": ["Charges from +2 to −2 were calculated, in a supercell of 64 atoms whose images lie 9.8 Å apart. There, at one mean-value k-point, away from Γ, VASP relaxed 23 defect structures with PBEsol, and then, with r²SCAN, the best at each charge that the defect held. A relaxation stops, often at its first step in the second functional, once it is predicted to gain under 4 meV more in the first or 8 meV in the second (16 after its first step), and that gain is counted. One that runs out of steps may have up to 50 meV left. The size correction (after Kumagai and Oba) uses a static permittivity of 4.7 to 5.0 by axis. Of the structures in PBEsol, 4 began from random distortions, at a charge of 0. Where PBEsol left other forms near the best there, the lowest few were relaxed in r²SCAN too. That stage found no clearly lower state that is counted.", "The 4f electrons of Gd are held in the core, so any band edge, level or trapping that they would bring is left out.", "An electron that might trap itself beside it wasn't sought.", "Only the nearest neighbours are listed, so longer bonds may be left out.", "Every value leaves out spin–orbit coupling, which in r²SCAN hardly changes the host's gap.", "The host was relaxed with its symmetry kept. On a coarser k-mesh that both codes took, VASP's gap with the supercell's PAW files differs from our DFT code's in HSE06 by −0.041 eV (−0.4%), and in DD-RSH-CAM by −0.172 eV (−1.1%). The conduction-band bottom is set by our DFT code's gap, so depths below it from VASP's cells would change by as much against VASP's own.", "DD-RSH-CAM's share of exact exchange comes from the electronic permittivity in r²SCAN, and wasn't made self-consistent. Fitted to the screening in the random-phase approximation on r²SCAN's bands, its inverse range is 1.55 Å⁻¹.", "The search can still miss a lower structure. In 91 settled defects of a random sample, twelve further random starting structures at each charge that they held lowered the least energy at some Fermi level by over 0.1 eV in 11, in r²SCAN's first supercell. The median of those falls was 0.4 eV (17% of the gap), and the largest 1.9 eV. Counting unstable charges too, 27 of 424 states fell by over 0.1 eV. This record's values include no such further random structures.", "To scale any error here, 0.1 eV is 0.95% of this crystal's gap in HSE06. The tests and other runs of ours that the methods' notes cite mostly used earlier builds of the programs."], "on r²SCAN": ["Unless it is said below, a deep level stays put while those edges move, so its depth changes by that edge's shift.", "With r²SCAN, VASP also relaxed the states that are stable or nearly so in a larger supercell, of 152 atoms whose images lie 12.5 Å apart, and corrected them likewise. That changed their energies by +0.09 eV at +1 with the hole trapped, +0.09 eV at +1 with the hole trapped in another way and −0.05 eV at 0. The results include those changes, while the structures are the first cell's. Any other charge takes the change of the nearest one that was repeated without a trapped carrier. Counting from the valence-band top, the first cell alone gave (+1/0) at 2.10 eV. A still larger cell might move (+1/0) by up to as much again, either way.", "At the level (+1/0) the hole is localised on a single F (one with 2 Al neighbours). Its energy is taken from the orbital that it empties, in the distorted cell with that orbital filled, since r²SCAN would spread it out, and moves with the valence-band top from r²SCAN to HSE06.", "At a charge of +1 the defect has the localised hole. 74% of its orbital is on one F, with 19% on another F nearby. The first F's 2 bonds to Al, of 1.81 Å, lengthen by between 0.21 and 0.24 Å.", "At a charge of +1 the defect can capture an electron from the conduction-band bottom, which frees 8.55 eV. The atoms then move, by 3.3 amu^½ Å in mass-weighted distance, and give 2.58 eV to phonons, so the emission peaks at 5.97 eV. That relaxation includes its change of +0.10 eV from the first supercell to the larger one in r²SCAN, since that cell changed the two charges' energies unequally. Of the first supercell's 2.48 eV, 0.63 eV is the correction for the cell's size, mostly for the ions' polarisation beyond it. The motion and its forces are only those within the cell. By the forces that set off that motion, the phonons' mean energy is 62 meV, and so the Huang–Rhys factor is 41. That makes the band 0.94 eV wide at half its height in the cold, and 1.03 eV at 300 K. The two states' parabolas cross 3.5 eV up, which is the classical barrier to capture without light. Any error in HSE06's gap passes into these energies. Stiff modes rule the phonons' mean energy, so the Huang–Rhys factor is a lower bound. This isn't the light of a transition within Gd's own d or f shells, which wasn't calculated. In our tests of an earlier version of this method in GaN, emission peaks were 0.15 to 0.9 eV too low, or 4 to 26% of its gap.", "By this method a hole also traps itself in the perfect crystal, by 1.62 eV, so no more than the rest of its depth binds it to the defect.", "With the Fermi level at the valence-band top, the formation energy is 2.63 eV at a charge of +2. By these runs that charge is never stable, and in a larger cell the defect may not keep it.", "The supercell's shape and volume were held, and the strain around this Gd reaches its images, so the formation energies may be too high or too low.", "HSE06 often makes so wide a gap too narrow, by a few tenths of an eV or, in the widest, by over 2 eV, so levels may lie further from one edge or both than is given, and one just inside the true gap may be missed. The edges' error also passes into the formation energies of charged states, and of those with a shallow or localised carrier.", "The chemical potentials rest on energies at 0 K in r²SCAN, by our DFT code, of the elements, the host and any competing phases, each relaxed within its symmetry and searched for lower magnetic states in small cells. Those phases were picked from lists of known and predicted crystals by earlier calculations and learned potentials' estimates, so one may have been missed. Unmeasured cells that seem to be only the host with a little of the guest weren't counted.", "The formation energy depends only on the difference between the two chemical potentials, and other pairs may give the same.", "The potentials depend on a compound of which our lists have no measured structure. If it isn't really so stable, the defect would usually cost less.", "In our DFT code's runs too the 4f electrons of Gd were held in the core, which can put a potential that is counted from the metal some tenths of an eV off."], "on HSE06": ["Our DFT code then relaxed the perfect cell and five of the defect's structures in HSE06, on the same lattice. The perfect cell's atoms moved by up to 0.01 Å, which gained 0.02 eV, and the defect's structures were given the same moves beforehand. The valence-band top and the gap of 10.54 eV are HSE06's by our DFT code for the crystal's own cell, whose atoms were relaxed likewise, but on a k-mesh and with its symmetry kept. That widened the gap by 0.03 eV.", "At each structure's end our DFT code searched for a lower electronic state, with the net spin free. The atoms were held in that search, so it can miss a state that is lower only once they have moved. For the states that count it found none more than 0.03 eV lower.", "At a charge of +2 the defect was also relaxed from the structure and spin that it has in DD-RSH-CAM, which gave no clearly lower state that it holds tightly. At a charge of +1 the defect was also relaxed from the structure and spin that it has in DD-RSH-CAM, which gave no clearly lower state that it holds tightly.", "With r²SCAN, VASP also relaxed the states that are stable or nearly so in a larger supercell, of 152 atoms whose images lie 12.5 Å apart, and corrected them likewise. That changed their energies by +0.09 eV at +1 and −0.05 eV at 0. HSE06 wasn't run in that cell, and its energies at those charges are given the same changes. A still larger cell might move a level by up to as much again, either way. Any other charge takes the change of the nearest one that was repeated without a trapped carrier. Where its own hole is spread and not trapped, that state takes the change of the one without it.", "As the Fermi level rises through the gap, the defect's charge goes from +1 to 0. (+1/0) lies 0.26 eV above the valence-band top and 10.29 eV below the conduction-band bottom. No negative state was found to be stable in the gap.", "Counting from the valence-band top, the study from r²SCAN's energies, in HSE06's gap of 10.52 eV on r²SCAN's structure, has (+1/0) at 1.97 eV. That study's energy at a charge of +1 isn't plain r²SCAN's, whose self-interaction tends to spread a carrier. The trapped hole's energy is taken from its orbital, as calculated in the same structure without that carrier.", "At a charge of +2 it can rearrange, but the best such structure that was found misses being stable by 0.56 eV where it comes nearest: it has 5 F at 2.04 to 2.40 Å, where Al had 6 F at 1.80 Å (of which 2 F are now 2.53 to 2.73 Å away), and lies 1.1 Å off the site, and 4 F atoms have moved 0.7 to 0.8 Å off their sites, and two F have formed a bond of 1.38 Å.", "The defect's own relaxation in HSE06 gained 0.46 eV at +2, 0.04 eV at +1 and 0.01 eV at 0. With self-interaction taken out, the study in r²SCAN traps a hole 1.97 eV from the valence-band top, at a charge of +1. Methods can differ by half an eV or more on such a carrier, even on one structure.", "At a charge of +1 the defect can capture an electron from the conduction-band bottom, which frees 10.29 eV. The atoms then move, by 3.5 amu^½ Å in mass-weighted distance, and give 2.77 eV to phonons, so the emission peaks at 7.52 eV. That relaxation includes its change of +0.10 eV from the first supercell to the larger one in r²SCAN, since that cell changed the two charges' energies unequally. Of the first supercell's 2.67 eV, 0.51 eV is the correction for the cell's size, mostly for the ions' polarisation beyond it. The motion and its forces are only those within the cell. By the forces that set off that motion, the phonons' mean energy is 66 meV, and so the Huang–Rhys factor is 42. That makes the band 1.01 eV wide at half its height in the cold, and 1.09 eV at 300 K. The two states' parabolas cross 5.1 eV up, which is the classical barrier to capture without light. Any error in HSE06's gap passes into these energies. Stiff modes rule the phonons' mean energy, so the Huang–Rhys factor is a lower bound. This isn't the light of a transition within Gd's own d or f shells, which wasn't calculated. This hybrid's light, as it's calculated here, wasn't checked against measurement.", "HSE06 often makes so wide a gap too narrow, by a few tenths of an eV or, in the widest, by over 2 eV, so levels may lie further from one edge or both than is given, and one just inside the true gap may be missed.", "The search can miss holes that are trapped on separate anions, and the hybrid was given a further start for them only where its notes say so, on one choice of atoms. So a state with several holes may lie lower than any here, by some tenths of an eV or more, which would move or add levels on the valence band's side."], "on DD-RSH-CAM": ["Our DFT code then relaxed the perfect cell and four of the defect's structures in DD-RSH-CAM, on the same lattice. The perfect cell's atoms moved by up to 0.14 Å, which gained 0.98 eV, and the defect's structures were given the same moves beforehand. The valence-band top and the gap of 15.53 eV are DD-RSH-CAM's by our DFT code for the crystal's own cell, whose atoms were relaxed likewise, but on a k-mesh and with its symmetry kept. That widened the gap by 0.12 eV.", "At each structure's end our DFT code searched for a lower electronic state, with the net spin free. The atoms were held in that search, so it can miss a state that is lower only once they have moved. For the states that count it found none more than 0.03 eV lower.", "At a charge of +1 the defect was also relaxed from the structure and spin that it has in HSE06, which gave no clearly lower state that it holds tightly.", "With r²SCAN, VASP also relaxed the states that are stable or nearly so in a larger supercell, of 152 atoms whose images lie 12.5 Å apart, and corrected them likewise. That changed their energies by +0.09 eV at +1 and −0.05 eV at 0. DD-RSH-CAM wasn't run in that cell, and its energies at those charges are given the same changes. A still larger cell might move a level by up to as much again, either way. Any other charge takes the change of the nearest one that was repeated without a trapped carrier. Where its own hole is spread and not trapped, that state takes the change of the one without it.", "As the Fermi level rises through the gap, the defect's charge goes from +2 to +1, then 0. (+2/+1) lies 1.98 eV above the valence-band top and 13.55 eV below the conduction-band bottom. (+1/0) lies 3.46 eV above the valence-band top and 12.07 eV below the conduction-band bottom. No negative state was found to be stable in the gap.", "Counting from the valence-band top, the study from r²SCAN's energies, in HSE06's gap of 10.5 eV, has (+1/0) at 1.97 eV. That puts (+1/0) 8.55 eV below HSE06's conduction-band bottom. That study's energy at a charge of +1 isn't plain r²SCAN's, whose self-interaction tends to spread a carrier. The trapped hole's energy is taken from its orbital, as calculated in the same structure without that carrier.", "At a charge of +2, it has 5 F at 2.03 to 2.44 Å, where Al had 6 F at 1.77 Å (of which 2 F are now 2.49 to 2.73 Å away), and lies 1.0 Å off the site, and 3 F atoms have moved 0.9 to 1.0 Å off their sites, and two F have formed a bond of 1.33 Å.", "The defect's own relaxation in DD-RSH-CAM gained 1.18 eV at +2, 0.34 eV at +1 and 0.21 eV at 0. With self-interaction taken out, the study in r²SCAN traps a hole 1.97 eV from the valence-band top, at a charge of +1. Methods can differ by half an eV or more on such a carrier, even on one structure.", "At a charge of +1 the defect can capture an electron from the conduction-band bottom, which frees 12.07 eV. The atoms then move, by 4.2 amu^½ Å in mass-weighted distance, and give 2.90 eV to phonons, so the emission peaks at 9.17 eV. That relaxation includes its change of +0.10 eV from the first supercell to the larger one in r²SCAN, since that cell changed the two charges' energies unequally. Of the first supercell's 2.80 eV, 0.51 eV is the correction for the cell's size, mostly for the ions' polarisation beyond it. The motion and its forces are only those within the cell. By the forces that set off that motion, the phonons' mean energy is 57 meV, and so the Huang–Rhys factor is 51. That makes the band 0.96 eV wide at half its height in the cold, and 1.07 eV at 300 K. The two states' parabolas cross 7.3 eV up, which is the classical barrier to capture without light. Any error in DD-RSH-CAM's gap passes into these energies. Stiff modes rule the phonons' mean energy, so the Huang–Rhys factor is a lower bound. This isn't the light of a transition within Gd's own d or f shells, which wasn't calculated. This hybrid's light, as it's calculated here, wasn't checked against measurement.", "In the study in r²SCAN, the last hole at a charge of +2 is bound hardly more deeply, if at all, than one that traps itself in the perfect crystal, which gains 1.62 eV with its self-interaction avoided. So it may belong or pass to the host, and that charge may not be stable. In our tests on seven alkali halides, DD-RSH-CAM's gap was within 0.45 eV of the measured one in five, and 0.8 and 1.3 eV too wide in the two fluorides. So this gap may be too wide, and levels may lie nearer one edge or both than is given.", "The search can miss holes that are trapped on separate anions, and the hybrid was given a further start for them only where its notes say so, on one choice of atoms. So a state with several holes may lie lower than any here, by some tenths of an eV or more, which would move or add levels on the valence band's side.", "This Gd has no valence electron left to give once the defect's charge is 0, so at +2 the further holes are on the host's atoms."]}, "run_times": ["HSE06 single point, with a search for lower states, in our DFT code, 2 runs (64 atoms): 62 to 109 s each on 8 vCPUs (AMD EPYC).", "HSE06 relaxation, with a search for lower states, in our DFT code, 6 runs (64 atoms): 71 to 1,100 s each on 8 vCPUs (AMD EPYC, Intel Xeon).", "HSE06 band edges of the host in our DFT code (8 atoms): 6 s on 16 vCPUs (AMD EPYC).", "HSE06 relaxation of the host's own cell in our DFT code (8 atoms): 19 s on 8 vCPUs (AMD EPYC).", "HSE06 band edges of the host in our DFT code (8 atoms): 10 s on 8 vCPUs (AMD EPYC).", "DD-RSH-CAM single point, with a search for lower states, in our DFT code, 2 runs (64 atoms): 111 to 190 s each on 8 vCPUs (AMD EPYC).", "DD-RSH-CAM relaxation, with a search for lower states, in our DFT code, 6 runs (64 atoms): 182 to 955 s each on 8 vCPUs (AMD EPYC, Intel Xeon).", "DD-RSH-CAM band edges of the host in our DFT code (8 atoms): 11 s on 16 vCPUs (AMD EPYC).", "DD-RSH-CAM relaxation of the host's own cell in our DFT code (8 atoms): 32 s on 8 vCPUs (AMD EPYC).", "DD-RSH-CAM band edges of the host in our DFT code (8 atoms): 18 s on 8 vCPUs (AMD EPYC).", "HSE06 single point of a reference in our DFT code, 2 runs (1 to 2 atoms): 11 to 27 s each on 8 vCPUs (AMD EPYC).", "r²SCAN single point, with a search for lower states, in our DFT code, 3 runs (64 atoms): 21 to 25 s each on 8 vCPUs (AMD EPYC).", "r²SCAN single point of a reference in our DFT code, 2 runs (1 to 2 atoms): 3 to 4 s each on 8 vCPUs (AMD EPYC)."]}